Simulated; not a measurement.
{"formula": "TlGe3TaO9", "space_group": "P-6c2", "property": "band gap under pressure", "method": {"name": "r²SCAN, from cells of slightly less and more volume with the shape and atoms relaxed, at 0 K", "program": "dft", "known_error": "In our tests of r²SCAN on nine mostly stiff crystals without moments, the gap's dE/d ln V was on average 1.0 eV from the measured one and its dE/dP 7 meV per GPa, though a soft crystal's error per GPa can be many times that."}, "notes": ["The slopes leave out spin–orbit coupling, which can change them.", "The remaining notes are on the crystal's structure and ground state.", "In a wide-gap oxide of Ti, V, Nb, Ta, Mo or W, the gap in r²SCAN is typically 0 to 15% below the measured edge of absorption, by our tests."], "caution": "Some of these results are doubtful; see the notes after them.", "values": {"gap_slope_with_pressure_meV_per_GPa": null, "gap_slope_with_log_volume_eV": null, "least_direct_gap_slope_with_log_volume_eV": null, "hydrostatic_bulk_modulus_GPa": 73.0}, "structure": {"cell": {"a": 7.047, "c": 10.196}, "sites": [["Tl", "2a", 0, 0, 0], ["Ge", "6k", 0.4511, 0.0445, 0.25], ["Ta", "2c", "1/3", "2/3", 0], ["O", "6k", 0.4032, 0.2666, 0.25], ["O", "12l", 0.1063, 0.4333, 0.1102]], "relaxed_in": "r²SCAN", "starting_structure": "a measured one from the Crystallography Open Database"}, "ground_state": {"method": "r²SCAN", "program": "dft", "energy_above_hull_meV_per_atom": 15, "band_gap_eV": 4.4, "band_gap_with_spin_orbit_eV": 4.32, "magnetic_order": "none"}, "notes_on_the_results": {"notes": ["With 2% less and more volume (steps of 0.02 in ln V), and the shape and atoms relaxed, the pressure changes by +1.53 and −1.39 GPa, which is a bulk modulus of 73.0 GPa. Each 1% of volume changes a by 0.43% and c by 0.13%.", "The r²SCAN gap changes by −88 meV when squeezed and by +41 meV when stretched. Those make no single slope. The squeezed side alone gives a dE/d ln V of 4.41 eV and the stretched side 2.06, and neither counts as a result.", "The least direct gap changes by −64 meV when squeezed and by +33 meV when stretched. Those make no single slope. The squeezed side alone gives a dE/d ln V of 3.19 eV and the stretched side 1.63, and neither counts as a result."]}, "run_times": {"this_property": ["r²SCAN relaxation in a fixed cell, 5 runs (28 atoms, 108 k-points): from 17 s (1 step) to 38 s (5 steps) on 16 vCPUs (AMD EPYC), summing to 2.2 min.", "r²SCAN single point with band energies, 3 runs (28 atoms, 48 k-points): from 15 s (bands at 25 k-points) to 18 s (bands at 35 k-points) on 16 vCPUs (AMD EPYC), summing to 49 s.", "Together these used 48 vCPU-minutes."]}}